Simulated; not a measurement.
{"formula": "TlIn2IO8", "space_group": "Cmmm", "property": "electric field gradients and quadrupole couplings", "method": {"name": "r²SCAN", "program": "dft", "known_error": "In our tests on 74 crystals, 83 quadrupole couplings of various elements lay typically 10% from the measured ones, and within 25% four times in five, though small ones can be far off."}, "notes": ["The gradients are for atoms at rest. Vzz is the tensor's principal value of largest size. A coupling is the size of eQVzz/h, for the isotope's tabulated quadrupole moment Q (Stone, IAEA, INDC(NDS)-0833, 2021). A site's number counts its element's sites in the structure's order.", "Spin–orbit coupling is left out, which can move the gradients at and beside Tl, In and I. In our tests it moved some heavy elements' by next to nothing, and Bi's in Bi₂Se₃ by over half.", "We haven't compared a gradient at Tl with measurement, so the known error doesn't cover it.", "The remaining notes are on the crystal's structure and ground state.", "The gap of an oxide of Zn, Cd, In or tetravalent Sn in r²SCAN is often half the real one."], "structure": {"cell": {"a": 6.629, "b": 6.887, "c": 6.774}, "sites": [["Tl", "2a", 0, 0, 0], ["In", "4l", 0, 0.5, 0.2526], ["I", "2d", 0, 0, 0.5], ["O", "4g", 0.3096, 0, 0], ["O", "4h", 0.2865, 0, 0.5], ["O", "8n", 0, 0.1858, 0.2968]], "relaxed_in": "r²SCAN", "starting_structure": "a calculated one from the Alexandria database"}, "values": {"sites": {"Tl": {"Vzz_1e21_V_per_m2": -50.5, "asymmetry": 0.77}, "In": {"Vzz_1e21_V_per_m2": -7.02, "asymmetry": 0.47, "isotope": "115In", "quadrupole_coupling_size_MHz": 131, "highest_NQR_line_MHz": 21.4}, "I": {"Vzz_1e21_V_per_m2": 4.13, "asymmetry": 0.64, "Vzz_axis": "along a (towards a neighbouring O)", "isotope": "127I", "quadrupole_coupling_size_MHz": 68.6, "highest_NQR_line_MHz": 19.3}, "O1": {"Vzz_1e21_V_per_m2": -10.5, "asymmetry": 0.77, "isotope": "17O", "quadrupole_coupling_size_MHz": 6.47, "highest_NQR_line_MHz": 1.78}, "O2": {"Vzz_1e21_V_per_m2": 15.0, "asymmetry": 0.71, "isotope": "17O", "quadrupole_coupling_size_MHz": 9.25, "highest_NQR_line_MHz": 2.57}, "O3": {"Vzz_1e21_V_per_m2": 15.9, "asymmetry": 0.45, "isotope": "17O", "quadrupole_coupling_size_MHz": 9.86, "highest_NQR_line_MHz": 2.85}}}, "ground_state": {"method": "r²SCAN", "program": "dft", "energy_above_hull_meV_per_atom": 5, "magnetic_order": "none"}, "notes_on_the_results": {"notes": ["By Löwdin's projections, I's p orbital along the axis of Vzz holds 0.83 electrons, and the two across it 0.82 each on average. These counts move charge from anions to cations, so they compare only between sites with like neighbours, and to about 0.03 electron. In our tests an imbalance of under 0.2 electron followed the gradient poorly."]}, "run_times": {"this_property": ["r²SCAN single point with electric field gradients (12 atoms, 256 k-points): 25 s on 4 vCPUs (Intel Xeon).", "r²SCAN single point (12 atoms, 256 k-points): 31 s on 4 vCPUs (Intel Xeon).", "Together these used 3.7 vCPU-minutes."]}}